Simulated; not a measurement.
{"property": "core-level binding energies and their shifts (XPS)", "surface": "bare Mo(110)", "species": "Br2 (bromine), after a reaction on the surface. It is split into 2 × Br (bonded to the surface's Mo). Within the adsorbate 1 Br–Br bond opened.", "structure_from": "r²SCAN+rVV10 in our DFT code relaxed it, after a search with a learned potential. That search was for the whole adsorbate and met this product on the way, so other products may lie lower, and the barrier to it wasn't calculated. In that functional it lies at -6.13 eV from the clean slab and the free adsorbate.", "series": ["Core levels of the products of the adsorption of the halogens on bare Mo(110), changing the halogen", "Core levels of the products of the adsorption of Br2 on the close-packed faces of bare metals, changing the metal", "Core levels of the products of the adsorption of Br2 on the metals, nitrides and oxides that meet in selective deposition, changing the surface"], "slab": "The slab was cut from the bulk crystal, with 4 atomic layers. The lowest 2 are held at the bulk's places. Here its cell has 64 Mo and 2 Br in all, on 1.12 nm², which makes 0.89 of the added species per nm².", "definition": "A binding energy is the energy that takes one electron out of that atom's core shell, with the other electrons relaxed and the nuclei held, as in the main line of an X-ray photoelectron spectrum (XPS). It counts from the Fermi level. For a shift from a gas, the clean face's work function is added. A shift is this line less the other, so that a positive one is a higher binding energy. Its initial-state part is the change in the depth of the shell's Kohn–Sham level without a hole, and its final-state part is the rest, which is negative where the hole is better screened. Satellites, multiplets and vibrations are left out.", "method": "Plane-wave PAW DFT in VASP 6.6.1, in r²SCAN, RPBE and PBEsol, all on that one structure, with a cutoff of 450 eV, real-space projectors, Gaussian smearing of 0.15 eV, a Γ-centred 3×3 mesh, and the Coulomb kernel cut off across the vacuum. The PAW files are Mo_sv and Br_GW. Each energy is the difference of two self-consistent total energies, with and without the hole (ΔSCF). The hole is spherical and has no spin, and the rest of the core is frozen. The runs have no spin. The electron goes to the Fermi level. Our own classical correction, for a charge and its mirror image with the calculated dipole, takes out the repulsion of the hole's periodic images. Charges are Bader's, from critic2, and count the hole's own. They're only a rough guide to a shift, since a hole makes its atom's basin swell, and the border between two atoms of one element moves easily. So a species' gain of Bader electrons overstates what the hole draws from the slab, most of all where its atom is bonded to the surface. A bond here is a distance within about 0.4 Å of the sum of two covalent radii.", "scale": "The calculation gives only differences, so each functional is made to match one measured line of each element, which no shift depends on: Br 3d5/2 at 77.36 eV in HBr gas (as given by Beach, 1985); Mo 3d5/2 at 227.9 eV from the Fermi level in molybdenum (as given by the X-Ray Data Booklet).", "known_errors": "Our lab check was on faces of metals, clean and with atoms or small molecules. r²SCAN missed 19 measured shifts of the substrate's own top atoms by 0.07 eV on average, or 20% of their mean size (RPBE by 0.06 eV and PBEsol by 0.06 eV), and by 0.1 at most, and had the right sign in 15 of the 15 of 0.2 eV or more. It missed 34 binding energies by 0.20 eV on average, or 0.05% (RPBE by 0.26 eV and PBEsol by 0.27 eV), and by 0.7 at most. In a change of those from one species or surface to another it missed by 0.29 eV, or 23% of the changes' mean size. That met our own marks. On the molecules by which we chose the PAW files, r²SCAN's shifts differed on average from those of all-electron PySCF, whose whole core relaxes, by 0.08 eV for Br (3%; 4 molecules; 0.01 eV in the final-state part alone) and 0.17 eV for Mo (3%; 4 molecules; 0.04 eV in the final-state part alone). In tests on Al, Cu or Ru, a line moved by 0.02 eV on average and 0.07 at most with the holes twice as far apart, at the same coverage (6 holes, in PBEsol); by 0.01 eV on average and 0.02 at most with a finer k-mesh (6 holes, in PBEsol); by 0.04 eV on average and 0.14 at most with a cutoff of 600 eV and exact projectors (6 holes, in r²SCAN). At the top of a tall species the holes' distance moved one by 0.11 eV. No thicker slab of a metal was tested. No shift of a surface species from a free molecule was checked against measurements, and such a one also has the error of the face's vacuum level. The lines are for this coverage, and include the field of the species in the other cells. In three PBEsol tests outside metals, a quarter of the coverage moved a line by 0.14 to 0.37 eV, or 14 to 27% of the species' change to the vacuum level. A line also depends on its structure: bonds 0.02 Å shorter moved one molecule's Hf 4f by 0.22 eV.", "substrate": {"about": "Its own lines are of a hole in a supercell of 64 atoms of the bulk crystal, at the slab's calculated lattice. The scales' crystals have lattices of their own, so even a pure metal's line can differ a little from the one that sets its scale.", "binding_energy_eV": {"Mo 3d5/2": {"r²SCAN": 227.9, "RPBE": 227.9, "PBEsol": 227.9}}, "clean_face's_work_function_eV": {"r²SCAN": 4.63, "RPBE": 4.45, "PBEsol": 4.74}, "work_function_with_the_species_in_r²SCAN_eV": 4.45}, "lines": [{"line": "Br 3d5/2", "atom": "Br1", "which_is": "Br, bonded to 3 Mo of the surface", "atoms_like_it_with_itself": 2, "bond_lengths_ang": {"surface Mo": [2.63, 2.7, 2.73]}, "height_over_the_clean_face's_outermost_heavy_atom_ang": 2.1, "binding_energy_eV": {"r²SCAN": 69.64, "RPBE": 69.71, "PBEsol": 69.7}, "shifts": [{"from": "free Br2's Br bonded to Br", "eV": {"r²SCAN": -3.2, "RPBE": -3.24, "PBEsol": -3.03}, "initial-state_part_in_r²SCAN_eV": 0.02, "final-state_part_in_r²SCAN_eV": -3.22}], "in_r²SCAN": {"bader_charge_without_and_with_the_hole_e": [-0.55, -0.07], "species'_gain_of_bader_electrons_with_the_hole": 0.54, "correction_for_the_hole's_images_already_included_eV": -0.01}}, {"line": "Mo 3d5/2", "atom": "Mo2", "which_is": "surface Mo bonded to 10 Mo, and to Br of the species", "atoms_like_it_with_itself": 6, "bond_lengths_ang": {"Mo": "2.65 to 3.16", "species Br": [2.7]}, "height_over_the_clean_face's_outermost_heavy_atom_ang": 0.0, "binding_energy_eV": {"r²SCAN": 227.72, "RPBE": 227.7, "PBEsol": 227.71}, "shifts": [{"from": "the substrate's own line", "eV": {"r²SCAN": -0.17, "RPBE": -0.19, "PBEsol": -0.19}, "initial-state_part_in_r²SCAN_eV": -0.02, "final-state_part_in_r²SCAN_eV": -0.15}], "in_r²SCAN": {"bader_charge_without_and_with_the_hole_e": [0.09, -0.34], "correction_for_the_hole's_images_already_included_eV": 0.0}}], "agreement_of_the_functionals": {"shifts_whose_sign_they_agree_on": 2, "shifts_whose_sign_they_disagree_on": 0, "their_mean_span": "0.12 eV, or 7% of the shifts' mean size"}, "clean_face's_top_atoms'_binding_energies_in_r²SCAN_eV": ["Mo bonded to 10 Mo, 0.0 Å deep: 227.71", "Mo bonded to 14 Mo, 2.1 Å deep: 228.03"], "structure": {"about": "In Å, with z along the outward normal. The atoms with lines are numbered, and the rest of the species and the slab's nearest atoms follow.", "cell_ang": [[10.891, 0.0, 0.0], [-3.63, 10.268, 0.0], [0.0, 0.0, 19.0]], "atoms": ["Br1 0.00 0.00 0.00", "Mo2 1.49 0.82 -2.10", "Br 2.00 -3.40 0.00", "Mo -1.32 0.91 -2.08", "Mo 3.34 -4.32 -2.08", "Mo 0.56 -0.42 -4.25", "Mo 4.17 0.86 -2.13", "Mo 2.39 2.15 -4.28", "Mo 0.53 -4.23 -2.10", "Mo 2.41 -1.73 -2.12", "Mo -0.40 -1.68 -2.11", "Mo 0.55 3.44 -2.15", "Mo 3.28 -0.40 -4.28", "Mo -0.35 2.14 -4.26", "Mo 3.28 3.43 -2.14"]}, "run_times": ["the ground state of a slab in VASP, in PBEsol and then RPBE and then r²SCAN (66 atoms): 1,701 s on 16 vCPUs (AMD EPYC).", "a core hole of a slab in VASP, in PBEsol and then RPBE and then r²SCAN, 2 runs (66 atoms): 1,985 to 2,574 s each on 16 vCPUs (AMD EPYC, Intel Xeon)."]}